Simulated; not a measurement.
{"formula": "K3Ag3As2", "space_group": "R-3m", "property": "point defect", "of": {"defect": "Se on As's site"}, "method": {"name": "r²SCAN+rVV10 supercell at one k-point, searched from several starting structures in PBEsol, corrected for its size, and set against HSE06's band edges", "program": "VASP 6.6.1, with our DFT code for the band edges and the permittivity, and pydefect 0.10.1 for the correction"}, "notes": ["Charges from +1 to −1 were calculated, in a supercell of 48 atoms whose images lie 11.5 Å apart. There, at one mean-value k-point, away from Γ, VASP relaxed eleven defect structures with PBEsol, and then, with r²SCAN+rVV10, the best at each charge that the defect held. A relaxation stops, often at its first step in the second functional, once it is predicted to gain under 4 meV more in the first or 8 meV in the second, and that gain is counted. One that runs out of steps may have up to 50 meV left. The size correction (after Kumagai and Oba) uses a static permittivity of 11.6 to 11.9 by axis.", "Only the nearest neighbours are listed, so longer bonds may be left out.", "The remaining notes are on the crystal's structure and ground state.", "The gap in r²SCAN+rVV10 is typically 20 to 30% too narrow, by our tests."], "caution": "Some of these results are doubtful; see the notes after them.", "values": {"host_band_gap_eV": 1.64, "stable_charges": [1, 0], "further_charges_may_be_stable": true, "transition_levels": [{"charges": "+1/0", "above_valence_band_eV": null, "below_conduction_band_eV": null}], "formation_energy_with_fermi_level_at_valence_band_top_eV": {"+1": 0.05, "0": null, "-1": 3.6}, "formation_energy_with_fermi_level_in_mid_gap_eV": 0.87, "growth_for_these_energies": {"favours_the_defect": "most", "chemical_potentials_from_elements_at_0_K_eV": {"Se": -1.95, "As": -0.24}, "in_equilibrium_with": ["elemental Ag", "solid K₂As₃ (structure by analogy)", "solid K₂Se from the Materials Project"]}}, "structure": {"cell": {"a": 5.909, "c": 21.313}, "sites": [["K", "3a", 0, 0, 0], ["K", "6c", 0, 0, 0.4089], ["Ag", "9d", 0.5, 0, 0.5], ["As", "6c", 0, 0, 0.2557]], "relaxed_in": "r²SCAN+rVV10", "starting_structure": "a measured one from the Crystallography Open Database"}, "ground_state": {"method": "r²SCAN+rVV10", "program": "our DFT code", "energy_above_hull_meV_per_atom": 0, "magnetic_order": "none"}, "notes_on_the_results": {"notes": ["Aligned by the mean electrostatic potential, HSE06's valence-band top lies 0.26 eV below r²SCAN+rVV10's, and its conduction-band bottom 0.10 eV above r²SCAN+rVV10's, whose gap is 1.28 eV with the supercell's settings. Unless it is said below, a deep level stays put while those edges move, so its depth changes by that edge's shift.", "The level (+1/0) isn't settled: at a charge of 0, the search for a trapped electron found only one that has at most a quarter of its orbital on any one atom, and whose depth this method can't give. It isn't known whether the defect can turn negative.", "At a charge of +1, it has 3 Ag at 2.59 Å and 4 K at 3.28 to 3.43 Å, where As had 3 Ag at 2.55 Å and 4 K at 3.27 to 3.41 Å.", "At a charge of −1 it or the atoms near it can rearrange, but the best such structure that was found misses being stable by 0.30 eV where it comes nearest: it has 3 Ag at 2.67 to 3.59 Å and 7 K at 3.04 to 3.75 Å, where As had 3 Ag at 2.55 Å and 5 K at 3.27 to 3.79 Å, and lies 0.6 Å off the site.", "These further numbers aren't settled. A state at a charge of 0 isn't counted, since a carrier might trap itself more deeply. If it is counted, then by r²SCAN+rVV10's own states, at +1, 0 and −1, (+1/0) lies 0.15 eV inside the conduction band. At a charge of 0 the search for a trapped electron found one that is bound by 0.03 eV, but only 18% of it lies on its leading atom. The distortion that traps the electron costs 0.50 eV, so that its light would peak at 1.11 eV.", "These numbers aren't settled, and are only for information. With the Fermi level at the valence-band top, the formation energy came out at 1.66 eV or less at a charge of 0. A bound isn't a run's energy, but that of the next charge with a weakly bound carrier added."], "on_the_method": {"known_error": "Twenty donors' levels were 0.15 eV from measured ones on average, but the seven deeper than 0.1 eV were 0.4 off and the worst 1.4; formation energies were 0.5 eV off for Schottky and Frenkel pairs, nearly all in halides, and a like calculation of neutral oxygen vacancies was 0.8 eV off."}}, "run_times": {"this_property": ["Our DFT code, r²SCAN single point, 2 runs (8 atoms): 6 s (50 k-points) and 6 s (196 k-points) on 4 vCPUs (AMD EPYC).", "Our DFT code, r²SCAN single point with band energies, 2 runs (8 atoms, 50 k-points): 4 s (bands at 12 k-points) and 7 s (bands at 48 k-points) on 4 vCPUs (AMD EPYC).", "Our DFT code, HSE06 single point with band energies (8 atoms, 108 k-points, bands at 2 k-points): 78 s on 16 vCPUs (AMD EPYC).", "Our DFT code, r²SCAN single point with band energies (8 atoms, 108 k-points, bands at 4 k-points): 8 s on 4 vCPUs (AMD EPYC).", "Our DFT code, r²SCAN DFPT Γ-point phonons, permittivity and Born charges with their ground state (8 atoms, 128 k-points, further k-points of its own for the field's response): 62 s on 16 vCPUs (AMD EPYC).", "pydefect, finite-size charge corrections, 13 runs: 2 to 3 s each on 4 vCPUs, summing to 29 s.", "Its runs, timed or not, include those on the perfect crystal, and any on an element, but not those behind its hull of competing phases."]}}